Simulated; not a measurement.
{"formula": "La3In", "space_group": "P6_3/mmc", "property": "magnetic moments under pressure", "method": {"name": "r²SCAN, from cells of slightly less and more volume with the shape and atoms relaxed, at 0 K", "program": "dft", "known_error": "In our tests of r²SCAN on three strongly magnetic metals, the net moment's fall with pressure was within 12% of the measured one in two of them, but three times too small in YFe₂, and in 29 crystals whose d ln m/d ln V was 1 or more, another meta-GGA found no magnetic order in half, and typically differed by a factor of two in the rest."}, "caution": "The crystal's structure or ground state is in some doubt; see the notes after the results.", "structure": {"cell": {"a": 7.325, "c": 5.676}, "sites": [["La", "6h", 0.8204, 0.6408, 0.25], ["In", "2c", "1/3", "2/3", 0.25]], "relaxed_in": "r²SCAN", "starting_structure": "a guess, made by putting other elements into another crystal's structure, and relaxing or resizing it with learned potentials"}, "values": {"log_moment_slope_with_log_volume": 6.0, "hydrostatic_bulk_modulus_GPa": 37.1}, "ground_state": {"method": "r²SCAN", "program": "dft", "energy_above_hull_meV_per_atom": 0, "magnetic_order": "ferromagnetic", "kind_of_order_is_decided_in_this_method": false}, "notes_on_the_results": {"notes": ["With 2% less and more volume (steps of 0.02 in ln V), and the shape and atoms relaxed, in the same magnetic order, the pressure changes by +0.76 and −0.72 GPa, which is a bulk modulus of 37.1 GPa. Each 1% of volume changes a by 0.34% and c by 0.32%.", "The integral of the spin density's size, which is 0.19 μB per atom, changes by −13.28% when squeezed and by +10.70% when stretched, so d ln m/d ln V is 6.00. The net moment changes by −0.086 and +0.066 μB per formula unit.", "The remaining notes are on the crystal's structure and ground state.", "The magnetic order is undecided, since the lowest states are too close to rank with confidence. DFT often gives a metal weak moments that the real one lacks, so this one's may not be real."]}, "run_times": {"this_property": ["r²SCAN relaxation in a fixed cell, 5 runs (8 atoms, 441 k-points, spin-polarised): from 27 s (2 steps) to 52 s (1 step) on 16 vCPUs (Intel Xeon), summing to 3.6 min."]}}